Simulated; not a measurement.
{"material": "amorphous SiO₂/largely crystalline HfO₂ with an oxide layer of 75% Li and 25% V", "family": "dipole layers between amorphous silica and largely crystalline hafnia", "design": {"dopant": "V", "codopant": "Li", "share": 75}, "added_cations_1e14_per_cm2": {"Li": 5.44, "V": 1.81}, "method": "Learned potentials made this structure. NEP89 quenched the two films, and PET-MAD relaxed them, and then, with every mass set to 25 u, melted the middle of the stack at 5000 K, held it at 3200 K for 4.5 ps, cooled it to 1400 K in 9 ps and then to 100 K, and relaxed it. r²SCAN at 500 eV (PAW, Γ point, dipole correction) then relaxed it for up to 12 steps, towards 0.12 eV/Å. Atoms tagged 0 stayed where the potentials put them, and those tagged 2 moved as one body. The undoped stacks' and crystalline oxides' values were calculated beforehand in the DFT code, with the same PAW files. A threshold shift is the vacuum step of a blank, which is the same stack with a layer of HfO₂, less this stack's.", "check_against_measurements": "This method missed its check: for six elements, differences between mean shifts were 0.32 V off, where 0.25 was allowed and predicting no change gives 0.44. That supports a large change's direction, and not its size. The other quantities are unchecked. No measured shift was compared for Li. No measured shift was compared for V.", "limits": "There is no silicon channel, gate metal or fixed charge, and the layer was put at the interface by hand. The potentials have no explicit long-range electrostatics. PET-MAD's energies favour large dipoles more than r²SCAN's do, so it probably exaggerates differences between layers. The slab's free faces can set its gap. The melt's height is fixed by an assumed volume for each oxide, which the added thickness mostly repeats.", "note": "This is one small glass. Its step scatters from glass to glass by 0.6 to 1.2 V, depending on the layer, so only the mean of many is a prediction. A state's shares are as the DFT code divides it among the atoms, and another division would give other shares.", "zero_of_the_shifts": "The blank only adds HfO₂ to HfO₂, which should shift nothing, yet its vacuum step lies 0.26 ± 0.05 V from that of the stack with no layer, for an unknown cause. So the zero of these shifts is unsure by about that much, and those from the blank were mostly more negative than the measured ones.", "threshold_shift_of_all_cells_V": {"mean": -0.813, "standard_error": 0.087, "cells": 126, "mean_from_the_stack_with_no_layer": -0.547}, "r2SCAN": {"vacuum_step_hafnia_less_silica_eV": -0.317, "slab_gap_eV": 1.932, "highest_filled_state_shares": {"Si": 0.0, "O": 0.95, "Hf": 0.05, "Li": 0.0, "V": 0.0}, "lowest_empty_state_shares": {"Si": 0.0, "O": 0.24, "Hf": 0.03, "Li": 0.0, "V": 0.73}, "threshold_shift_V": -1.988, "largest_force_left_eV_per_angstrom": 0.084, "dopants": {"Li": {"effective_coordination_number": 3.09, "oxygen_bond_angstrom": 1.96, "share_of_its_oxygens_on_Si": 0.38, "share_of_its_oxygens_on_Hf": 0.69}, "V": {"effective_coordination_number": 4.13, "oxygen_bond_angstrom": 1.759, "share_of_its_oxygens_on_Si": 0.22, "share_of_its_oxygens_on_Hf": 0.67}}, "Si_O_Si_bridges": 41, "oxygens_on_one_Si": 14, "O_O_bonds": 0}, "structure_from_the_learned_potentials": {"cell_angstrom": [10.5, 10.5, 28.0], "elements": "Si O Si Si Si O O Si O O Si O O O O O Si O Si O O O O Si O Si Si O O O O Si O O O Si Si Si O O O Si Si Si Si O Si O O O O O O Si O O Si O O O O O O O O O Si O O Si O O Hf Hf O O O O Hf O Hf O O O O O O O Hf O O O O Hf Hf O O O Hf Hf O O Hf Hf O O O Hf O O O O O O O Hf Hf O Hf O O O O O O O O Hf O Hf O Hf Hf O O Hf O Hf O Hf O Hf Hf O Li O O Li O O V O Li V Li Li O O O Li", "tags": "0001010000011000011101010110001101000011101101101010110000110100111010112122212111221112112122221221222122112211222122111122111212112112212211111111111111111111", "positions_angstrom": [[4.517, 4.554, 6.104], [3.075, 4.313, 6.797], [4.161, 9.939, 6.121], [8.293, 8.065, 12.457], [8.043, 7.101, 6.187], [4.219, 0.503, 10.151], [4.951, 3.144, 5.448], [3.866, 0.668, 8.602], [1.1, 3.578, 8.464], [8.564, 9.489, 8.553], [5.426, 1.963, 6.464], [10.293, 10.477, 13.144], [6.683, 10.017, 15.61], [9.339, 2.092, 8.192], [1.422, 2.11, 6.357], [8.844, 5.83, 5.59], [1.598, 0.598, 6.937], [9.247, 4.28, 12.843], [0.452, 10.249, 14.606], [4.267, 7.5, 11.266], [9.036, 8.365, 6.249], [2.712, 6.745, 9.246], [6.899, 2.22, 7.03], [0.806, 7.45, 13.715], [2.257, 0.732, 8.416], [3.944, 6.395, 10.14], [9.543, 9.159, 9.879], [7.51, 6.721, 7.684], [4.508, 1.939, 7.818], [8.569, 0.456, 6.295], [10.193, 0.062, 10.506], [0.48, 0.6, 11.81], [5.689, 4.797, 7.211], [7.042, 5.403, 14.619], [2.621, 10.382, 5.902], [6.006, 6.187, 7.983], [9.541, 4.578, 6.306], [8.461, 1.982, 6.811], [2.078, 7.312, 12.648], [5.466, 6.009, 9.506], [4.003, 10.398, 15.6], [9.264, 9.726, 7.085], [2.596, 3.985, 11.688], [3.748, 7.355, 12.802], [1.624, 3.633, 6.911], [1.121, 8.752, 14.618], [2.702, 0.799, 16.018], [5.227, 0.574, 5.65], [9.812, 7.677, 13.049], [0.638, 4.596, 6.046], [3.693, 4.962, 10.963], [5.017, 7.252, 7.262], [7.634, 6.544, 12.235], [3.523, 1.012, 11.553], [9.304, 4.631, 7.939], [4.519, 5.859, 5.113], [5.155, 7.275, 5.636], [0.322, 10.137, 7.13], [5.598, 2.496, 17.222], [1.659, 0.823, 14.772], [6.736, 7.377, 5.252], [0.206, 8.132, 9.553], [4.384, 8.617, 5.215], [4.37, 9.854, 7.761], [8.478, 8.628, 10.967], [0.301, 2.203, 12.01], [10.235, 3.673, 11.726], [8.979, 3.137, 5.789], [4.309, 8.626, 13.588], [10.008, 3.449, 8.824], [1.086, 4.561, 11.347], [2.08, 0.262, 11.766], [3.744, 2.884, 21.367], [0.232, 9.205, 17.504], [8.987, 1.473, 20.882], [3.746, 1.511, 22.841], [1.997, 4.002, 21.065], [2.138, 10.329, 17.274], [0.245, 2.887, 21.362], [5.166, 10.01, 18.058], [5.567, 10.009, 13.974], [7.199, 8.977, 13.206], [5.493, 1.473, 20.881], [3.742, 6.771, 22.812], [0.381, 3.491, 15.618], [3.867, 2.459, 19.184], [7.292, 2.563, 19.348], [1.999, 9.258, 21.053], [5.629, 6.409, 18.755], [7.601, 0.339, 18.456], [7.245, 4.332, 22.885], [8.904, 8.196, 17.284], [3.741, 4.329, 22.887], [0.248, 8.142, 21.333], [5.493, 5.48, 22.451], [8.993, 3.999, 21.07], [0.19, 7.948, 19.263], [3.75, 9.568, 22.871], [8.997, 0.217, 22.459], [4.017, 3.735, 17.512], [5.492, 3.999, 21.075], [0.247, 4.332, 22.88], [7.247, 8.138, 21.337], [2.033, 6.406, 18.714], [0.244, 6.771, 22.805], [5.49, 6.726, 20.859], [5.576, 5.082, 17.186], [3.672, 8.763, 17.133], [5.502, 9.256, 21.056], [1.997, 6.731, 20.855], [4.445, 6.071, 13.494], [10.094, 0.236, 18.672], [7.242, 1.514, 22.842], [0.249, 9.569, 22.871], [0.246, 1.513, 22.832], [7.027, 9.224, 17.332], [3.749, 8.139, 21.335], [7.242, 6.772, 22.814], [5.643, 1.348, 18.771], [1.745, 7.824, 17.338], [10.031, 10.256, 15.908], [3.72, 7.831, 19.019], [8.989, 6.728, 20.856], [7.251, 9.568, 22.876], [3.979, 4.422, 15.458], [8.958, 2.554, 17.497], [10.41, 5.504, 18.377], [1.996, 5.48, 22.444], [0.3, 2.64, 19.228], [7.242, 2.885, 21.368], [3.808, 5.311, 18.942], [5.132, 6.111, 15.475], [8.994, 5.479, 22.446], [2.03, 4.76, 17.269], [7.446, 5.456, 18.757], [5.5, 0.217, 22.46], [2.0, 1.475, 20.88], [8.89, 6.793, 18.806], [8.997, 9.256, 21.054], [2.0, 0.217, 22.457], [4.617, 0.858, 12.728], [0.193, 3.719, 17.565], [1.917, 4.531, 15.087], [3.616, 7.264, 15.842], [4.576, 4.093, 13.579], [5.764, 7.617, 17.009], [7.137, 7.984, 19.226], [7.107, 3.764, 17.762], [9.463, 3.638, 10.308], [0.877, 6.115, 14.595], [7.591, 5.032, 13.07], [3.113, 2.55, 11.158], [5.614, 4.403, 10.721], [8.924, 1.5, 18.856], [2.029, 1.445, 19.024], [1.096, 6.704, 10.382], [6.414, 4.093, 12.372], [2.772, 2.289, 16.6], [2.651, 3.91, 13.282], [1.776, 8.189, 8.638]]}, "structure_after_r2SCAN": {"cell_angstrom": [10.5, 10.5, 28.0], "elements": "Si O Si Si Si O O Si O O Si O O O O O Si O Si O O O O Si O Si Si O O O O Si O O O Si Si Si O O O Si Si Si Si O Si O O O O O O Si O O Si O O O O O O O O O Si O O Si O O Hf Hf O O O O Hf O Hf O O O O O O O Hf O O O O Hf Hf O O O Hf Hf O O Hf Hf O O O Hf O O O O O O O Hf Hf O Hf O O O O O O O O Hf O Hf O Hf Hf O O Hf O Hf O Hf O Hf Hf O Li O O Li O O V O Li V Li Li O O O Li", "tags": "0001010000011000011101010110001101000011101101101010110000110100111010112122212111221112112122221221222122112211222122111122111212112112212211111111111111111111", "positions_angstrom": [[4.517, 4.554, 6.104], [3.075, 4.313, 6.797], [4.161, 9.939, 6.121], [8.4, 8.063, 12.489], [8.043, 7.101, 6.187], [4.241, 0.527, 10.147], [4.951, 3.144, 5.448], [3.866, 0.668, 8.602], [1.1, 3.578, 8.464], [8.564, 9.489, 8.553], [5.426, 1.963, 6.464], [10.415, 10.488, 13.219], [6.816, 9.944, 15.666], [9.339, 2.092, 8.192], [1.422, 2.11, 6.357], [8.844, 5.83, 5.59], [1.598, 0.598, 6.937], [9.326, 4.268, 12.875], [0.623, 10.258, 14.666], [4.381, 7.495, 11.31], [9.036, 8.365, 6.249], [2.75, 6.737, 9.334], [6.899, 2.22, 7.03], [0.926, 7.455, 13.744], [2.257, 0.732, 8.416], [4.003, 6.391, 10.203], [9.577, 9.167, 9.88], [7.51, 6.721, 7.684], [4.508, 1.939, 7.818], [8.569, 0.456, 6.295], [10.248, 0.044, 10.546], [0.549, 0.582, 11.847], [5.689, 4.797, 7.211], [7.238, 5.49, 14.696], [2.621, 10.382, 5.902], [6.006, 6.187, 7.983], [9.541, 4.578, 6.306], [8.461, 1.982, 6.811], [2.194, 7.311, 12.671], [5.496, 5.998, 9.512], [4.196, 10.461, 15.656], [9.264, 9.726, 7.085], [2.682, 3.994, 11.781], [3.865, 7.393, 12.854], [1.624, 3.633, 6.911], [1.262, 8.754, 14.638], [2.888, 0.852, 16.068], [5.227, 0.574, 5.65], [9.936, 7.682, 13.057], [0.638, 4.596, 6.046], [3.779, 4.969, 11.048], [5.017, 7.252, 7.262], [7.76, 6.534, 12.257], [3.594, 1.017, 11.582], [9.304, 4.631, 7.939], [4.519, 5.859, 5.113], [5.155, 7.275, 5.636], [0.322, 10.137, 7.13], [5.812, 2.552, 17.342], [1.84, 0.823, 14.823], [6.736, 7.377, 5.252], [0.236, 8.143, 9.518], [4.384, 8.617, 5.215], [4.37, 9.854, 7.761], [8.548, 8.626, 10.993], [0.346, 2.184, 12.013], [10.309, 3.663, 11.75], [8.979, 3.137, 5.789], [4.382, 8.711, 13.589], [10.008, 3.449, 8.824], [1.169, 4.552, 11.432], [2.152, 0.258, 11.787], [3.963, 2.916, 21.494], [0.434, 9.26, 17.622], [9.206, 1.505, 21.009], [3.965, 1.544, 22.968], [2.216, 4.034, 21.192], [2.342, 10.406, 17.346], [0.464, 2.919, 21.489], [5.375, 10.071, 18.156], [5.674, 10.042, 14.036], [7.306, 8.963, 13.249], [5.711, 1.505, 21.008], [3.961, 6.803, 22.939], [0.562, 3.545, 15.749], [4.066, 2.497, 19.279], [7.51, 2.603, 19.467], [2.218, 9.29, 21.18], [5.839, 6.455, 18.874], [7.806, 0.392, 18.529], [7.463, 4.364, 23.012], [9.114, 8.254, 17.407], [3.96, 4.361, 23.014], [0.466, 8.174, 21.46], [5.711, 5.512, 22.578], [9.212, 4.031, 21.197], [0.409, 8.002, 19.381], [3.969, 9.6, 22.998], [9.216, 0.249, 22.586], [4.222, 3.778, 17.608], [5.711, 4.032, 21.202], [0.465, 4.364, 23.007], [7.466, 8.17, 21.464], [2.24, 6.463, 18.837], [0.462, 6.804, 22.932], [5.709, 6.759, 20.986], [5.765, 5.144, 17.283], [3.883, 8.832, 17.253], [5.72, 9.288, 21.183], [2.216, 6.763, 20.982], [4.591, 6.151, 13.588], [10.3, 0.287, 18.778], [7.46, 1.546, 22.97], [0.468, 9.601, 22.998], [0.465, 1.545, 22.959], [7.231, 9.261, 17.423], [3.967, 8.171, 21.462], [7.46, 6.804, 22.941], [5.857, 1.399, 18.889], [1.966, 7.891, 17.458], [10.237, 10.269, 15.991], [3.932, 7.887, 19.135], [9.207, 6.76, 20.983], [7.47, 9.6, 23.003], [4.16, 4.507, 15.549], [9.166, 2.614, 17.622], [10.633, 5.56, 18.534], [2.215, 5.512, 22.571], [0.518, 2.69, 19.345], [7.461, 2.917, 21.495], [4.009, 5.362, 19.052], [5.321, 6.176, 15.579], [9.213, 5.511, 22.573], [2.224, 4.82, 17.373], [7.663, 5.51, 18.85], [5.718, 0.249, 22.587], [2.219, 1.507, 21.007], [9.101, 6.853, 18.934], [9.216, 9.289, 21.181], [2.219, 0.25, 22.584], [4.713, 0.869, 12.736], [0.387, 3.781, 17.704], [2.082, 4.584, 15.199], [3.839, 7.376, 15.91], [4.683, 4.188, 13.674], [5.96, 7.659, 17.141], [7.348, 8.032, 19.345], [7.314, 3.811, 17.873], [9.533, 3.658, 10.327], [1.002, 6.126, 14.633], [7.701, 5.056, 13.141], [3.168, 2.56, 11.23], [5.692, 4.44, 10.826], [9.124, 1.551, 18.978], [2.239, 1.502, 19.159], [1.151, 6.779, 10.477], [6.484, 4.129, 12.495], [2.991, 2.358, 16.61], [2.78, 3.95, 13.372], [1.828, 8.152, 8.647]]}, "run_times": ["melt and quench of 2 cells with the learned potential PET-MAD, 64 runs (160 atoms): 2,052 to 5,844 s each on 4 vCPUs (AMD EPYC, Intel Xeon).", "r²SCAN relaxation, 127 runs (160 atoms): 99 to 671 s each on 16 vCPUs (AMD EPYC, Intel Xeon).", "HSE06 single point, 4 runs (160 atoms): 463 to 882 s each on 16 vCPUs (AMD EPYC, Intel Xeon)."]}